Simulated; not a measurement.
{"formula": "Li4AlSbO6", "space_group": "C2", "property": "elastic stiffness", "method": {"name": "r²SCAN, from the stresses under strains of about 1% with the atoms relaxed, at 0 K", "program": "dft", "known_error": "In our tests of r²SCAN on semiconductors and insulators without moments, the bulk modulus was typically 6% from the measured one (167 crystals), and the shear modulus 4%, mostly too high (57)."}, "notes": ["The constants are the independent ones, in Voigt's notation, with x along a and y in the plane of a and b.", "The first three moduli are a polycrystal's, as Hill's means of Reuss's and Voigt's bounds, and they give the sound speeds and the Debye temperature. The hydrostatic bulk modulus is a single crystal's, in the limit of zero pressure. The minimum conductivity is Cahill's estimate of what vibrations alone would carry in the same solid fully disordered, at high temperature, and isn't the crystal's.", "An elastically stable crystal can still have unstable vibrations.", "The values leave out spin–orbit coupling.", "The remaining notes are on the crystal's structure and ground state.", "The gap in r²SCAN is typically 20 to 30% too narrow, by our tests."], "values": {"bulk_modulus_GPa": 114, "shear_modulus_GPa": 77.8, "young_modulus_GPa": 190, "poisson_ratio": 0.22, "elastically_stable": true, "elastic_constants_GPa": {"C11": 296, "C12": 74.0, "C13": 23.9, "C22": 295, "C23": 23.2, "C33": 219, "C44": 49.5, "C55": 54.8, "C66": 107, "C15": 28.5, "C25": -26.1, "C35": 1.3, "C46": -27.4}, "density_g_per_cm3": 4.25, "hydrostatic_bulk_modulus_GPa": 112, "bulk_modulus_bounds_GPa": [112, 117], "shear_modulus_bounds_GPa": [67.3, 88.2], "universal_anisotropy_index": 1.6, "bulk_over_shear_modulus": 1.47, "young_moduli_along_x_y_z_GPa": [253, 254, 216], "linear_compressibilities_along_x_y_z_per_TPa": [2.47, 2.44, 4.03], "longitudinal_sound_speed_km_per_s": 7.16, "transverse_sound_speed_km_per_s": 4.28, "mean_sound_speed_km_per_s": 4.73, "debye_temperature_K": 681, "minimum_lattice_thermal_conductivity_W_per_m_K": 2.0}, "structure": {"cell": {"a": 5.055, "b": 8.755, "c": 5.095, "beta": 109.28}, "sites": [["Li", "2a", 0, 0, 0], ["Li", "2a", 0, 0.3186, 0], ["Li", "2a", 0, 0.6762, 0], ["Li", "2b", 0, 0.1615, 0.5], ["Al", "2b", 0, 0.8297, 0.5], ["Sb", "2b", 0, 0.4953, 0.5], ["O", "4c", 0.2173, 0.6664, 0.728], ["O", "4c", 0.2393, 0.8387, 0.2745], ["O", "4c", 0.2477, 0.9808, 0.7248]], "relaxed_in": "r²SCAN", "starting_structure": "a calculated one from the Open Quantum Materials Database"}, "ground_state": {"method": "r²SCAN", "program": "dft", "energy_above_hull_meV_per_atom": 0, "magnetic_order": "none"}, "run_times": {"this_property": ["r²SCAN relaxation in a fixed cell for the elastic constants, 9 runs (12 atoms, 192 k-points): from 7 s (1 step) to 31 s (5 steps) on 16 vCPUs (Intel Xeon), summing to 2.4 min."]}}